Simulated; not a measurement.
{"formula": "Ca3TeO6", "space_group": "P2_1/c", "property": "Seebeck coefficient against doping and temperature", "of": {"carriers": "electrons"}, "method": {"name": "Boltzmann equation at a constant relaxation time, on HSE06's bands with spin–orbit coupling, as our own script fitted them to its levels and r²SCAN's", "program": "The DFT code and BoltzTraP2 26.3.1", "known_error": "In our only tests with gaps over 1 eV in r²SCAN, on three oxides and TiCoSb, whose gaps reach 2.2 eV, it fell short of all 14 measured coefficients, typically by a third. Our checks add no k-points between the lines that a note describes, so a value can occasionally be off by several times what they show, above all where many bands cross near an edge, as in a supercell."}, "notes": ["Each mass is that of one parabolic band with as many electrons and the same conductivity or Seebeck coefficient.", "The values without an axis are for grains of all orientations side by side. In so low a symmetry the axes are the conductivity's principal ones, which are found anew at each doping and temperature.", "While one sign of carrier conducts, the coefficient depends on how the relaxation time changes with energy, and not on its length. The second set of values has scattering in proportion to the density of states, which in doped crystals missed measurements by more, nearly always falling short, and sometimes had the wrong sign.", "Doping only moves the Fermi level in the static crystal's bands, which is crude at 10²¹ per cm³. Phonon drag and polarons are left out, and whether the crystal can be so doped or so heated isn't calculated.", "The remaining notes are on the crystal's structure and ground state.", "The gap in r²SCAN is typically 20 to 30% too narrow, by our tests."], "values": {"net_doping_per_cm3": [1e+18, 1e+19, 1e+20, 1e+21], "seebeck_coefficient_microvolt_per_K": {"300 K": [-415, -223, -74, -36], "600 K": [-511, -316, -146, -73], "900 K": [-586, -390, -212, -104]}, "seebeck_coefficient_with_scattering_by_density_of_states_microvolt_per_K": {"300 K": [-370, -182, -41, 4], "600 K": [-452, -256, -76, 18], "900 K": [-503, -306, -117, 14]}, "seebeck_coefficient_by_axis_microvolt_per_K": {"best conducting": {"300 K": [-416, -224, -75, -39], "600 K": [-515, -319, -150, -76], "900 K": [-592, -396, -217, -106]}, "second": {"300 K": [-415, -223, -74, -34], "600 K": [-510, -314, -142, -71], "900 K": [-582, -385, -206, -101]}, "third": {"300 K": [-414, -222, -72, -35], "600 K": [-509, -313, -144, -73], "900 K": [-584, -388, -210, -106]}}, "conductivity_over_relaxation_time_1e18_per_ohm_m_s": {"300 K": [0.051, 0.51, 4.9, 28], "600 K": [0.049, 0.48, 4.5, 26], "900 K": [0.042, 0.41, 3.8, 24]}, "conductivity_over_relaxation_time_by_axis_1e18_per_ohm_m_s": {"best conducting": {"300 K": [0.055, 0.55, 5.4, 34], "600 K": [0.053, 0.53, 5.0, 32], "900 K": [0.046, 0.46, 4.3, 29]}, "second": {"300 K": [0.051, 0.51, 4.9, 25], "600 K": [0.048, 0.48, 4.5, 24], "900 K": [0.041, 0.41, 3.7, 22]}, "third": {"300 K": [0.048, 0.47, 4.5, 25], "600 K": [0.044, 0.44, 4.0, 24], "900 K": [0.038, 0.37, 3.4, 21]}}, "fermi_level_above_the_conduction_band_bottom_eV": {"300 K": [-0.06, 0.01, 0.14, 0.4], "600 K": [-0.17, -0.05, 0.11, 0.37], "900 K": [-0.32, -0.14, 0.06, 0.34]}, "conductivity_mass_in_electron_masses": {"300 K": [0.55, 0.55, 0.57, 1.0], "600 K": [0.58, 0.58, 0.63, 1.1], "900 K": [0.68, 0.68, 0.74, 1.2]}, "seebeck_mass_in_electron_masses": {"300 K": [0.54, 0.54, 0.55, 1.2], "600 K": [0.57, 0.58, 0.63, 1.3], "900 K": [0.69, 0.69, 0.76, 1.3]}, "highest_power_factor_over_relaxation_time_1e10_W_per_m_K2_s": {"300 K": 3.6, "600 K": 14, "900 K": 26}, "doping_at_that_power_factor_per_cm3": {"300 K": 1e+21, "600 K": 1e+21, "900 K": 1e+21}, "seebeck_coefficient_at_that_power_factor_microvolt_per_K": {"300 K": -36, "600 K": -73, "900 K": -104}, "with_a_coefficient_of_at_least_100_microvolt_per_K": {"highest_power_factor_over_relaxation_time_1e10_W_per_m_K2_s": {"300 K": 3.1, "600 K": 11}, "doping_at_that_power_factor_per_cm3": {"300 K": 4e+19, "600 K": 3e+20}, "seebeck_coefficient_at_that_power_factor_microvolt_per_K": {"300 K": -131, "600 K": -101}}, "gap_of_these_bands_eV": 5.46}, "structure": {"cell": {"a": 5.566, "b": 5.812, "c": 9.742, "beta": 124.55}, "sites": [["Ca", "2a", 0, 0, 0], ["Ca", "4e", 0.2288, 0.0549, 0.745], ["Te", "2d", 0.5, 0, 0.5], ["O", "4e", 0.1689, 0.1784, 0.4505], ["O", "4e", 0.26, 0.7258, 0.43], ["O", "4e", 0.3885, 0.0542, 0.2752]], "relaxed_in": "r²SCAN", "starting_structure": "a calculated one from the Materials Project"}, "ground_state": {"method": "r²SCAN", "program": "dft", "energy_above_hull_meV_per_atom": 0, "magnetic_order": "none"}, "notes_on_the_results": {"notes": ["The bands are r²SCAN's, corrected by a fit to HSE06's own levels at 50 k-points. Near the edges the fit misses a point that is left out of it by about 8 meV, on average.", "The bands have a gap of 5.46 eV, against a gap of 4.35 eV in r²SCAN with spin–orbit coupling.", "Within 0.3 eV of their bottom, the conduction bands have minima at Γ (one valley) and at Γ (one valley, 0.24 eV higher).", "The sums count the calculated bands' states within 1.2 eV of the band edges, with BoltzTraP2's limit on the Fermi function's argument (fd._FD_XMAX) set to 60. For the second set, our script finds the mean squared velocity at each energy in bins of 0.005 meV, on up to eight randomly shifted k-meshes.", "BoltzTraP2 interpolated the bands from 703 k-points that symmetry leaves distinct, and misses further points near the edges by about 1 meV. The crystal's lattice planes lie up to 8.0 Å apart, so each k-point near a band edge was put on a line of 12 across the zone, at right angles to those planes. As a check, the sums were repeated with lines of half as many, and with a Fourier series that is smoother from one line to the next, each time with other random shifts. That changes the given tables of Seebeck coefficients and conductivities by 2% or less, with a coefficient's size taken as at least 86 μV/K and at most 500.", "The highest power factor is sought among the dopings of 10¹⁷ to 10²¹ per cm³ that give the coefficient the carriers' own sign, and leave the Fermi level within 0.5 eV of the gap. At 300, 600 and 900 K it is still rising at one of those limits. At 300 and 600 K its coefficient is under 100 μV/K in size, so the carriers' own conduction of heat would leave a poor thermoelectric."]}, "run_times": {"this_property": ["r²SCAN+SOC single point with band energies, 13 runs (20 atoms, 36 k-points): from 15 s (bands at 16 k-points) to 2.5 min (bands at 82 k-points) on 16 vCPUs, summing to 13 min.", "Gaussian-process model of a hybrid's correction to the bands, 4 runs: 2 s each on 4 vCPUs (AMD EPYC), summing to 8 s.", "HSE06+SOC single point with band energies, 4 runs (20 atoms, 18 k-points, light settings): from 88 s to 2.0 min (both of those: bands at 9 k-points) on 32 vCPUs (AMD EPYC), summing to 6.9 min.", "BoltzTraP2, band interpolation and Boltzmann transport, 3 runs (20 atoms, 17 bands): from 32 s (433 irreducible k-points) to 46 s (703 irreducible k-points) on 4 vCPUs (AMD EPYC), summing to 1.8 min.", "BoltzTraP2, band interpolation and search for valleys (20 atoms, 17 bands, 217 irreducible k-points): 4 s on 4 vCPUs (AMD EPYC).", "Together these used 7.3 vCPU-hours."]}}